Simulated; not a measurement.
{"material": "an amorphous solid of 34.0% N, 66.0% Si by atoms, at 3.3 g/cm³", "nominal_atomic_percent": {"N": 34.0, "Si": 66.0}, "how_its_cells_were_made": "Learned potentials (NEPs) cooled 6 melts of about 100 atoms (starting temperature 2800 to 3200 K) at 5 to 88 K/ps, at the stated density. Of several coolings of each, the amorphous one of lowest energy was annealed by the learned potential PET-MAD. The amorphous ones were 6 from NEP89. VASP, in r²SCAN+rVV10 without spin, then relaxed each glass's atoms at 0 K. Springs hindered gas molecules from forming while it was hot. The density is an input. So fast a quench leaves far more dangling bonds than a real film has, and the composition may really crystallise or unmix.", "cell": "Number 4 of 6. One cell's values scatter about the glass's.", "atoms_in_the_cell": {"N": 34, "Si": 66}, "structure": {"method": "A learned potential's quench, last relaxed in r²SCAN+rVV10 by our DFT code.", "cubic_cell_side_angstrom": 10.544, "positions_angstrom": {"N": [[9.4, 1.34, 6.74], [10.34, 7.22, 0.94], [0.97, 2.2, 0.4], [1.52, 4.24, 7.59], [3.1, 10.1, 6.96], [9.85, 4.32, 1.21], [10.19, 5.84, 3.36], [0.4, 9.94, 0.8], [9.77, 4.55, 5.87], [0.02, 7.4, 5.71], [4.29, 2.87, 3.77], [9.52, 3.11, 3.53], [3.74, 4.15, 1.16], [3.64, 2.76, 6.55], [2.58, 0.09, 9.94], [0.95, 9.16, 8.3], [8.87, 0.12, 4.3], [0.82, 10.43, 5.49], [3.26, 0.48, 4.37], [8.48, 9.19, 1.97], [2.33, 7.9, 0.02], [1.03, 2.64, 5.34], [9.05, 1.53, 1.25], [1.69, 5.45, 5.05], [0.15, 8.75, 3.32], [2.77, 9.48, 2.13], [2.08, 6.57, 2.39], [1.44, 5.19, 10.33], [1.66, 3.71, 2.91], [3.16, 1.59, 1.65], [3.15, 2.75, 9.4], [0.6, 1.02, 2.98], [2.47, 8.29, 4.73], [1.42, 1.45, 7.78]], "Si": [[6.62, 6.2, 8.55], [9.33, 3.41, 8.96], [6.54, 8.55, 8.7], [6.94, 5.05, 4.04], [8.23, 9.08, 7.27], [0.12, 1.03, 1.32], [10.09, 8.79, 1.74], [5.61, 7.81, 6.62], [3.67, 0.29, 2.69], [2.45, 9.88, 5.38], [4.01, 6.13, 6.38], [2.03, 10.47, 8.28], [1.06, 5.58, 8.65], [5.87, 2.01, 0.23], [1.89, 7.67, 7.97], [3.22, 3.13, 2.42], [1.52, 6.62, 0.74], [4.35, 3.79, 10.09], [7.66, 4.71, 10.06], [10.53, 10.32, 4.02], [4.81, 5.36, 1.77], [1.41, 5.35, 3.39], [4.06, 1.81, 5.15], [7.62, 7.36, 4.13], [4.34, 5.72, 8.79], [6.76, 3.92, 1.57], [0.4, 3.79, 0.02], [5.38, 8.89, 0.89], [5.95, 0.6, 2.19], [0.9, 4.25, 5.99], [2.48, 2.81, 7.84], [8.82, 3.09, 1.95], [5.65, 6.72, 0.13], [5.19, 10.46, 9.61], [6.31, 3.59, 8.48], [3.71, 7.86, 9.39], [9.05, 7.69, 9.99], [2.56, 1.68, 0.05], [2.94, 8.0, 3.08], [7.91, 0.93, 0.08], [9.9, 7.47, 4.18], [7.24, 6.39, 1.93], [0.6, 2.57, 3.69], [5.18, 7.73, 3.02], [6.65, 1.28, 8.33], [9.08, 1.14, 8.5], [6.0, 2.68, 3.38], [4.71, 5.69, 4.05], [6.0, 0.8, 6.0], [9.41, 5.88, 1.71], [7.17, 6.08, 6.2], [1.79, 7.08, 5.8], [4.73, 9.88, 7.46], [7.59, 9.18, 0.46], [8.43, 4.1, 6.92], [9.9, 9.49, 8.83], [8.26, 0.36, 5.89], [6.12, 9.03, 4.66], [9.29, 5.9, 8.63], [9.15, 4.6, 4.28], [9.19, 7.13, 6.7], [4.91, 3.99, 6.65], [6.8, 3.06, 5.61], [7.67, 10.04, 3.24], [2.06, 9.48, 0.57], [0.5, 1.34, 6.34]]}}, "density": {"method": "It's an input.", "g_per_cm3": 3.3}, "pressure": {"method": "The static pressure at that density, in r²SCAN+rVV10 by our DFT code.", "known_error": "It was within 1.5 GPa of VASP's in 19 films. It depends on the quench, and isn't a prediction of a deposited film's stress.", "caution": "Some of these results are doubtful; see the notes after them.", "gpa": 13.0, "notes_on_the_results": {"caution": ["At this density the quenched network is strongly compressed, so the values below aren't those of a film that is free of stress."]}}, "thermal_conductivity": {"method": "Calculated by the harmonic theory of Allen and Feldman, in r²SCAN+rVV10 without spin, by our plane-wave PAW DFT code. That relaxed the cell's atoms again at its volume, to 0.003 eV/Å, and found its force constants by perturbation theory, at 500 eV and the k-point (¼, ¼, ¼). They were interpolated to 4×4×4 wavevectors. The long-ranged forces of the Born charges are left out in this cell, where the filled and empty levels at that k-point, which may be a defect's, lie within 0.5 eV, and the levels there are smeared by 0.05 eV. A mode's diffusivity sums its couplings to the others by the heat flux, and we gave that sum's delta function a Gaussian's standard deviation of 1.4 meV, which is four spacings of the lower half of the modes. The modes have Bose–Einstein statistics, and the structure is frozen at every temperature. Anharmonicity, the long free paths of sound waves, any electrons' heat and a film's interfaces are left out.", "known_error": "It failed its check, and can read far too low. For 17 films of silicon nitride, silicon and carbon at room temperature, it gave a median 0.7 of the measured value, and 0.4 to 1.0 for eight in ten. It told them apart no better than one constant does. Hydrogenated silicon came out at a third of the measured value, and a bulk diamond-like carbon at under a tenth. Three carbon films read 0.8 to 1.5 at room temperature, and 0.4 to 0.9 at 100 K.", "at_300_k_w_per_m_k": 1.07, "along_x_y_and_z_at_300_k_w_per_m_k": [0.809, 1.18, 1.23], "by_temperature_w_per_m_k": {"100 K": 0.493, "150 K": 0.732, "200 K": 0.893, "250 K": 1.0, "300 K": 1.07, "400 K": 1.16, "500 K": 1.21, "600 K": 1.24}}, "run_times": ["r²SCAN+rVV10 relaxation, perturbation theory and Allen–Feldman sums in our DFT code (100 atoms): 448 s on 16 vCPUs (AMD EPYC)."]}